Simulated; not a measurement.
{"formula": "Sr2MgSnS5", "space_group": "Cmc2_1", "property": "effective masses", "method": {"name": "r²SCAN without spin–orbit coupling or phonons, as the bare bands' conductivity masses, averaged over each edge's carriers at 300 K", "program": "The DFT code and BoltzTraP2 26.3.1", "known_error": "In our tests against HSE06 with spin–orbit coupling, r²SCAN's mean masses were 8% off for the electrons of 12 semiconductors and 13% off for the holes of nine, which were mostly too light."}, "notes": ["A carrier's mass is the harmonic mean over directions.", "The distance to the next band is the least at one k-point, among the states within 0.1 eV of the edge."], "structure": {"cell": {"a": 3.914, "b": 18.247, "c": 12.132}, "sites": [["Sr", "4a", 0, 0.1267, 0], ["Sr", "4a", 0, 0.133, 0.3655], ["Mg", "4a", 0, 0.2244, 0.6457], ["Sn", "4a", 0, 0.4398, 0.2332], ["S", "4a", 0, 0.0389, 0.6158], ["S", "4a", 0, 0.2922, 0.0144], ["S", "4a", 0, 0.3167, 0.3003], ["S", "4a", 0, 0.3561, 0.6786], ["S", "4a", 0, 0.4993, 0.9044]], "relaxed_in": "r²SCAN", "starting_structure": "a calculated one from the Alexandria database"}, "values": {"electron_mass_mₑ": 0.32, "electron_masses_by_direction_mₑ": {"along a": 0.18, "along c": 0.33, "along b": 1.1}, "electron_density_of_states_mass_mₑ": 0.36, "effective_density_of_conduction_states_at_300_K_per_cm3": 5.5e+18, "conduction_bottom_at": "Γ", "distance_to_the_next_conduction_band_eV": 0.83, "hole_mass_mₑ": 2.1, "hole_masses_by_direction_mₑ": {"along a": 1.0, "along c": 2.5, "along b": 15}, "hole_density_of_states_mass_mₑ": 2.8, "effective_density_of_valence_states_at_300_K_per_cm3": 1.2e+20, "valence_top_at": "Γ", "distance_to_the_next_valence_band_eV": 0.0}, "ground_state": {"method": "r²SCAN", "program": "dft", "energy_above_hull_meV_per_atom": 67, "magnetic_order": "none"}, "notes_on_the_results": {"notes": ["The remaining notes are on the crystal's structure and ground state.", "At its size, the gap in r²SCAN is typically 20 to 40% too narrow, by our tests, and can be under half the real one."]}, "run_times": {"this_property": ["r²SCAN single point with band energies, 6 runs (18 atoms, 80 k-points): from 18 s (bands at 34 k-points) to 46 s (bands at 320 k-points) on 16 vCPUs (AMD EPYC), summing to 3.7 min.", "BoltzTraP2, band interpolation and Boltzmann transport (18 atoms, 7 bands, 537 irreducible k-points): 11 s on 4 vCPUs (AMD EPYC).", "Together these used 60 vCPU-minutes."]}}